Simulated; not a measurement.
{"formula": "Ba5Cu2In", "space_group": "I4/mcm", "property": "relaxed structure and formation energy", "method": {"name": "r²SCAN", "program": "dft", "known_error": "On alloys and other crystals with few anions or none in our tests, it missed measured formation enthalpies by 0.05 eV per atom and volumes by 1.5% on average. Its competing phases and elements may have used any of our builds. Put on one zero, their energies agreed within 0.13 meV per atom in nine of ten, but about one magnetic run in fifty ended in another state."}, "notes": ["A learned potential took the relaxation's first steps, and DFT finished it. No distortion of lower symmetry was looked for, except any that an order of spins or orbitals brings, so the crystal may be unstable against one.", "The hull is built from a list of measured and predicted phases of these elements, in the same method. Most of those were relaxed by a learned potential and then loosely by DFT, which in a few left the potential's cell as it was.", "In our tests the cohesive energies of 22 transition metals missed by 0.4 eV per atom on average, and a compound carries its elements' errors in proportion.", "The states at the Fermi level are averaged over about 0.1 eV.", "A label such as Ba1 counts that element's sites, in the structure's order.", "The formation energy is relative to bcc Ba, fcc Cu and tetragonal In.", "Our list of phases has no other structure of this formula, so none was compared."], "structure": {"cell": {"a": 8.853, "c": 16.381}, "sites": [["Ba", "4c", 0, 0, 0], ["Ba", "16l", 0.1762, 0.6762, 0.1392], ["Cu", "8h", 0.402, 0.902, 0], ["In", "4a", 0, 0, 0.25]], "relaxed_in": "r²SCAN", "before_relaxation": {"source": "a guess, made by putting other elements into a known structure and scaling its cell", "space_group": "I4/mcm", "cell": {"a": 8.852, "c": 16.549}, "sites": [["Ba", "4c", 0, 0, 0], ["Ba", "16l", 0.1711, 0.6711, 0.1403], ["Cu", "8h", 0.3936, 0.8936, 0], ["In", "4a", 0, 0, 0.25]]}}, "values": {"formation_energy_eV_per_atom": -0.137, "energy_above_hull_meV_per_atom": 58, "cohesive_energy_eV_per_atom": 2.68, "band_gap_eV": 0.0, "states_at_fermi_level_per_eV_per_atom": 0.87, "unenhanced_sommerfeld_coefficient_mJ_per_K2_per_mol_of_atoms": 2.06, "density_g_per_cm3": 4.8, "volume_Å3_per_atom": 40.12, "magnetic_order": "none", "dimensions_of_bonding": 3, "is_polar": false, "nearest_neighbours_Å": {"Cu–Cu": 2.45, "Ba–Cu": 3.4, "Ba–In": 3.73}, "neighbours": {"Ba1": "4 Cu at 3.66 Å, 8 Ba at 3.98 Å and 2 In at 4.10 Å", "Ba2": "3 Cu (2 at 3.40 and 1 at 3.63 Å), 2 In at 3.73 Å and 4 Ba (2 at 3.98, 1 at 4.07 and 1 at 4.41 Å)", "Cu": "1 Cu at 2.45 Å and 8 Ba (4 at 3.40, 2 at 3.63 and 2 at 3.66 Å)", "In": "10 Ba (8 at 3.73 and 2 at 4.10 Å)"}, "lowest_mixture_of_other_formulas": [{"formula": "BaCu", "space_group": "P6_3/mmc", "share_of_atoms": 0.5, "formation_energy_eV_per_atom": -0.039, "structure_is_from": "the Materials Project"}, {"formula": "Ba28In11", "space_group": "Imm2", "share_of_atoms": 0.443, "formation_energy_eV_per_atom": -0.395, "structure_is_by_analogy": true}, {"formula": "Ba", "share_of_atoms": 0.057}], "energy_above_that_mixture_meV_per_atom": 58}, "notes_on_the_results": {"notes": ["No moments survive from a start with parallel spins."]}, "run_times": {"relaxation_and_ground_state": ["The learned potential PET-MAD, first guess at the structure, which DFT may not use (16 atoms): 15 s on 4 vCPUs (AMD EPYC).", "r²SCAN single point, 2 runs (16 atoms): 24 s (75 k-points, light settings) and 54 s (16 k-points, spin-polarised) on 4 vCPUs (Intel Xeon).", "r²SCAN single point (16 atoms, 75 k-points, spin-polarised, light settings): 28 s on 16 vCPUs (Intel Xeon).", "r²SCAN relaxation, 2 runs (16 atoms): 23 s (147 k-points, 2 steps) and 38 s (75 k-points, 6 steps) on 16 vCPUs (Intel Xeon).", "r²SCAN single point with band energies (16 atoms, 75 k-points, bands at 61 k-points): 37 s on 16 vCPUs (Intel Xeon).", "Together these used 40 vCPU-minutes."]}}